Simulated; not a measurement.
{"formula": "Tl4SbBr7", "space_group": "C2/m", "property": "relaxed structure and formation energy", "method": {"name": "r²SCAN+rVV10", "program": "our DFT code"}, "notes": ["The values with spin–orbit coupling rest on a further run, with no atom moved. All the others leave it out. In our tests on six compounds, our DFT code and VASP differed by 0.01 eV per atom on average in the coupling's effect on the formation energy.", "The hull is built from a list of measured and predicted phases of these elements, in the same method. Most of those were relaxed by a learned potential and then loosely by DFT, which in a few left the potential's cell as it was.", "Without spin–orbit coupling, which lowers free atoms of Tl, Pb, Bi and Po, the cohesive energy is too high.", "A label such as Tl1 counts that element's sites, in the structure's order.", "The formation energy is relative to hcp Tl, rhombohedral Sb and solid Br₂.", "Our list of phases has no other structure of this formula, so none was compared.", "Without spin–orbit coupling, the gap in r²SCAN+rVV10 of a halide of Tl or Pb is typically about 10% too narrow."], "caution": "Some of these results are doubtful; see the notes after them.", "values": {"formation_energy_eV_per_atom": -0.81, "energy_above_hull_meV_per_atom": 63, "cohesive_energy_eV_per_atom": 2.69, "band_gap_eV": 0.94, "gap_is_direct": true, "least_direct_gap_eV": 0.94, "density_g_per_cm3": 5.89, "volume_Å3_per_atom": 35.2, "magnetic_order": "none", "formation_energy_with_spin_orbit_eV_per_atom": -0.748, "band_gap_with_spin_orbit_eV": 0.9, "least_direct_gap_with_spin_orbit_eV": 0.9, "dimensions_of_bonding": 3, "is_polar": false, "nearest_neighbours_Å": {"Sb–Br": 2.75, "Tl–Br": 3.15}, "neighbours": {"Tl1": "7 Br at 3.21 to 3.72 Å [2 more Br at 4.08 Å]", "Tl2": "6 Br at 3.15 to 3.48 Å [2 more Br at 3.84 Å]", "Sb": "6 Br (2 at 2.75, 2 at 2.77 and 2 at 2.79 Å) [SbBr₆ octahedron, angles 87 to 93°]", "Br1": "2 Sb at 2.79 Å (180° apart) and 4 Tl (2 at 3.43 and 2 at 3.61 Å)", "Br2": "1 Sb at 2.75 Å and 1 Tl at 3.37 Å (Sb–Br–Tl 151°)", "Br3": "1 Sb at 2.77 Å and 5 Tl (2 at 3.48, 2 at 3.62 and 1 at 3.72 Å)", "Br4": "5 Tl at 3.15 to 3.32 Å"}, "lowest_mixture_of_other_formulas": [{"formula": "Tl2SbBr5", "space_group": "Pnma", "share_of_atoms": 0.667, "formation_energy_eV_per_atom": -0.832, "structure_is_by_analogy": true}, {"formula": "TlBr", "space_group": "Pm-3m", "share_of_atoms": 0.333, "formation_energy_eV_per_atom": -0.954, "structure_is_from": "the Materials Project"}], "energy_above_that_mixture_meV_per_atom": 63}, "structure": {"cell": {"a": 16.013, "b": 5.581, "c": 11.044, "beta": 121.13}, "sites": [["Tl", "4i", 0.2708, 0, 0.6666], ["Tl", "4i", 0.4282, 0, 0.2434], ["Sb", "2a", 0, 0, 0], ["Br", "2b", 0, 0.5, 0], ["Br", "4i", 0.1831, 0, 1.0353], ["Br", "4i", 0.0717, 0, 0.2885], ["Br", "4i", 0.3555, 0, 0.4593]], "relaxed_in": "r²SCAN+rVV10", "before_relaxation": {"source": "a calculated one from the Alexandria database", "space_group": "C2/m", "cell": {"a": 16.551, "b": 5.586, "c": 11.321, "beta": 105.6}, "sites": [["Tl", "4i", 0.2495, 0, 0.6716], ["Tl", "4i", 0.4816, 0, 0.295], ["Sb", "2a", 0, 0, 0], ["Br", "2b", 0, 0.5, 0], ["Br", "4i", 0.1167, 0, 0.8579], ["Br", "4i", 0.124, 0, 0.2247], ["Br", "4i", 0.3533, 0, 0.4629]]}}, "notes_on_the_results": {"notes": ["DFT reaches this structure both by itself and after a learned potential has taken the relaxation's first steps. No distortion of lower symmetry was looked for, except any that an order of spins or orbitals brings, so the crystal may be unstable against one.", "The crystal's relaxation moved far from the starting structure.", "Through its 7 Br, Tl1 shares faces with 3 Tl, edges with 4 Tl and 2 Sb, and corners with 7 Tl and 1 Sb. Through its 6 Br, Tl2 shares a face with 1 Tl, edges with 3 Tl and 2 Sb, and corners with 9 Tl (Tl–Br–Tl 94 to 180°) and 1 Sb. Through its 6 Br, Sb shares edges with 8 Tl, and corners with 4 Tl and 2 Sb (Sb–Br–Sb 180°).", "No moments survive from a start with parallel spins.", "The band gap is direct, at the zone-boundary point k = (0.5, 0.5, −0.5). The valence bands are as high at the zone-boundary point k = (0.5, 0.5, 0), to within 0.01 eV. Here k is in the reciprocal axes of the conventional cell."], "on_the_method": {"known_error": "On compounds with a large volume per atom in our tests, it missed measured formation enthalpies by 0.06 eV per atom and volumes by 1.7% on average. Its competing phases and elements may have used any of our builds. Put on one zero, their energies agreed within 0.13 meV per atom in nine of ten, but about one magnetic run in fifty ended in another state."}}, "run_times": {"relaxation_and_ground_state": ["The learned potential PET-MAD, first guess at the structure, which DFT may not use (12 atoms): 20 s on 4 vCPUs (Intel Xeon).", "Our DFT code, r²SCAN+rVV10 single point, 3 runs (12 atoms): from 11 s (24 k-points) to 18 s (25 k-points, spin-polarised) on 4 vCPUs (Intel Xeon), summing to 46 s.", "Our DFT code, r²SCAN+rVV10 relaxation, 7 runs (12 atoms): from 3 s (30 k-points, 2 steps) to 20 s (25 k-points, 12 steps) on 16 vCPUs, summing to 73 s.", "Our DFT code, r²SCAN+rVV10 single point with band energies, 2 runs (12 atoms, 24 k-points): 8 s (bands at 30 k-points) and 14 s (bands at 76 k-points) on 16 vCPUs (Intel Xeon).", "Our DFT code, r²SCAN+rVV10 single point with band energies (12 atoms, 24 k-points, bands at 15 k-points): 16 s on 4 vCPUs (Intel Xeon).", "Our DFT code, r²SCAN+rVV10+SOC single point with band energies (12 atoms, 24 k-points, bands at 11 k-points): 14 s on 16 vCPUs (Intel Xeon).", "Together these used 35 vCPU-minutes."]}}